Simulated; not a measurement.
{"formula": "Ba2Sr6RhIn", "space_group": "Fm-3m", "property": "relaxed structure and formation energy", "method": {"name": "r²SCAN", "program": "dft", "known_error": "On alloys and other crystals with few anions or none in our tests, it missed measured formation enthalpies by 0.05 eV per atom and volumes by 1.5% on average. Its competing phases and elements may have used any of our builds. Put on one zero, their energies agreed within 0.13 meV per atom in nine of ten, but about one magnetic run in fifty ended in another state."}, "notes": ["A learned potential took the relaxation's first steps, and DFT finished it. No distortion of lower symmetry was looked for, except any that an order of spins or orbitals brings, so the crystal may be unstable against one.", "The hull is built from a list of measured and predicted phases of these elements, in the same method. Most of those were relaxed by a learned potential and then loosely by DFT, which in a few left the potential's cell as it was.", "In our tests the cohesive energies of 22 transition metals missed by 0.4 eV per atom on average, and a compound carries its elements' errors in proportion.", "The states at the Fermi level are averaged over about 0.1 eV.", "The formation energy is relative to bcc Ba, fcc Sr (ferromagnetic in r²SCAN, unlike the real metal; the moments lower that metal by about 8 meV per Sr atom), fcc Rh and tetragonal In.", "Our list of phases has no other structure of this formula, so none was compared.", "r²SCAN can give a metal moments that are too large, or that the real one lacks, and can choose the wrong order."], "structure": {"cell": {"a": 12.661}, "sites": [["Ba", "8c", 0.25, 0.25, 0.25], ["Sr", "24e", 0.2341, 0, 0], ["Rh", "4a", 0, 0, 0], ["In", "4b", 0.5, 0.5, 0.5]], "relaxed_in": "r²SCAN", "before_relaxation": {"source": "a calculated one from the Alexandria database", "space_group": "Fm-3m", "cell": {"a": 12.606}, "sites": [["Ba", "8c", 0.25, 0.25, 0.25], ["Sr", "24e", 0.2352, 0, 0], ["Rh", "4a", 0, 0, 0], ["In", "4b", 0.5, 0.5, 0.5]]}}, "values": {"formation_energy_eV_per_atom": -0.155, "energy_above_hull_meV_per_atom": 87, "cohesive_energy_eV_per_atom": 2.42, "band_gap_eV": 0.0, "states_at_fermi_level_per_eV_per_atom": 0.76, "unenhanced_sommerfeld_coefficient_mJ_per_K2_per_mol_of_atoms": 1.78, "density_g_per_cm3": 3.33, "volume_Å3_per_atom": 50.73, "magnetic_order": "ferromagnetic", "kind_of_order_is_decided_in_this_method": true, "net_moment_μB_per_formula_unit": 0.08, "dimensions_of_bonding": 3, "is_polar": false, "nearest_neighbours_Å": {"Sr–Rh": 2.96, "Sr–In": 3.37, "Ba–Sr": 4.48}, "neighbours": {"Ba": "12 Sr at 4.48 Å [cuboctahedron]", "Sr": "1 Rh at 2.96 Å, 1 In at 3.37 Å (Rh–Sr–In 180°), 4 Sr at 4.19 Å and 4 Ba at 4.48 Å", "Rh": "6 Sr at 2.96 Å [octahedron]", "In": "6 Sr at 3.37 Å [octahedron]"}, "lowest_mixture_of_other_formulas": [{"formula": "Sr6Rh", "space_group": "Pnma", "share_of_atoms": 0.403, "formation_energy_eV_per_atom": -0.149, "structure_is_from": "Alexandria"}, {"formula": "Sr28In11", "space_group": "Imm2", "share_of_atoms": 0.354, "formation_energy_eV_per_atom": -0.388, "structure_is_from": "the Materials Project"}, {"formula": "Ba4Rh", "space_group": "P3_121", "share_of_atoms": 0.136, "formation_energy_eV_per_atom": -0.199, "structure_is_by_analogy": true}, {"formula": "Ba6Rh", "space_group": "Pnma", "share_of_atoms": 0.106, "formation_energy_eV_per_atom": -0.163, "structure_is_from": "Alexandria"}], "energy_above_that_mixture_meV_per_atom": 87}, "run_times": {"relaxation_and_ground_state": ["The learned potential PET-MAD, first guess at the structure, which DFT may not use (10 atoms): 13 s on 4 vCPUs (AMD EPYC).", "r²SCAN single point, 3 runs (10 atoms): from 8 s (4×4×4 k-mesh, light settings) to 21 s (3×3×3 k-mesh, spin-polarised) on 4 vCPUs (Intel Xeon), summing to 45 s.", "r²SCAN single point, 3 runs (spin-polarised, light settings): from 21 s (20 atoms, 32 k-points) to 76 s (40 atoms, 16 k-points) on 16 vCPUs (Intel Xeon), summing to 2.1 min.", "r²SCAN relaxation, 4 runs (spin-polarised): from 13 s (10 atoms, 6×6×6 k-mesh, 3 steps) to 41 s (20 atoms, 96 k-points, 3 steps) on 16 vCPUs (AMD EPYC), summing to 1.8 min.", "r²SCAN relaxation (20 atoms, 36 k-points, spin-polarised, 6 steps): 8.6 min on 16 vCPUs (AMD EPYC).", "r²SCAN single point with band energies (10 atoms, 6×6×6 k-mesh, bands at 32 k-points, spin-polarised): 17 s on 16 vCPUs (AMD EPYC).", "Together these used 3.5 vCPU-hours."]}}